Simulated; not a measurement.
{"formula": "YNi4In", "space_group": "F-43m", "property": "relaxed structure and formation energy", "method": {"name": "r²SCAN", "program": "dft", "known_error": "On alloys and other crystals with few anions or none in our tests, it missed measured formation enthalpies by 0.05 eV per atom and volumes by 1.5% on average."}, "notes": ["A learned potential took the relaxation's first steps, and DFT finished it. No distortion of lower symmetry was looked for, except any that an order of spins or orbitals brings, so the crystal may be unstable against one.", "The hull is built from a list of measured and predicted phases of these elements, in the same method. Most of those were relaxed by a learned potential and then loosely by DFT, which in a few left the potential's cell as it was.", "In our tests the cohesive energies of 22 transition metals missed by 0.4 eV per atom on average, and a compound carries its elements' errors in proportion.", "The states at the Fermi level are averaged over about 0.1 eV.", "Our list of phases has no other structure of this formula, so none was compared."], "values": {"formation_energy_eV_per_atom": -0.362, "energy_above_hull_meV_per_atom": 0, "cohesive_energy_eV_per_atom": 4.55, "band_gap_eV": 0.0, "states_at_fermi_level_per_eV_per_atom": 0.68, "unenhanced_sommerfeld_coefficient_mJ_per_K2_per_mol_of_atoms": 1.61, "density_g_per_cm3": 8.53, "volume_Å3_per_atom": 14.22, "magnetic_order": "none", "dimensions_of_bonding": 3, "is_polar": false, "nearest_neighbours_Å": {"Ni–Ni": 2.45, "Ni–In": 2.89, "Y–Ni": 2.9}, "neighbours": {"Y": "12 Ni at 2.90 Å and 4 In at 3.03 Å", "Ni": "6 Ni (3 at 2.45 and 3 at 2.49 Å), 3 In at 2.89 Å and 3 Y at 2.90 Å [icosahedron]", "In": "12 Ni at 2.89 Å and 4 Y at 3.03 Å"}, "lowest_mixture_of_other_formulas": [{"formula": "YNi5In", "space_group": "P6_3/mmc", "share_of_atoms": 0.778, "formation_energy_eV_per_atom": -0.307, "structure_is_by_analogy": true}, {"formula": "YNi2In", "space_group": "Pmma", "share_of_atoms": 0.222, "formation_energy_eV_per_atom": -0.466, "structure_is_by_analogy": true}], "energy_above_that_mixture_meV_per_atom": -19}, "structure": {"cell": {"a": 6.989}, "sites": [["Y", "4a", 0, 0, 0], ["Ni", "16e", 0.6238, 0.6238, 0.6238], ["In", "4c", 0.25, 0.25, 0.25]], "relaxed_in": "r²SCAN", "before_relaxation": {"source": "a calculated one from the Materials Cloud three-dimensional crystals database, as copied in the data set Massive Atomic Diversity", "space_group": "F-43m", "cell": {"a": 6.95}, "sites": [["Y", "4a", 0, 0, 0], ["Ni", "16e", 0.624, 0.624, 0.624], ["In", "4c", 0.25, 0.25, 0.25]]}}, "notes_on_the_results": {"notes": ["The formation energy is relative to hcp Y (ferromagnetic in r²SCAN, unlike the real metal; the moments lower it by about 40 meV per atom), ferromagnetic fcc Ni and tetragonal In.", "The relaxed crystal is itself among the listed phases, one built by analogy with a form of HoNi₄In.", "No lower state came from starting with parallel or opposed spins."]}, "run_times": {"relaxation_and_ground_state": ["r²SCAN single point, 13 runs: from 3 s (6 atoms, 7×7×7 k-mesh, light settings) to 1.8 min (12 atoms, 216 k-points, spin-polarised, light settings) on 4 vCPUs, summing to 7.5 min.", "r²SCAN relaxation (6 atoms, 432 k-points, 5 steps): 17 s on 4 vCPUs (AMD EPYC).", "r²SCAN single point with band energies (6 atoms, 8×8×8 k-mesh, bands at 96 k-points): 12 s on 4 vCPUs (AMD EPYC).", "Together these used 32 vCPU-minutes."]}}